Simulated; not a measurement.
{"formula": "BaSrMgP2", "space_group": "Cmc2_1", "property": "infrared spectrum", "method": {"name": "r²SCAN+rVV10, from the harmonic vibrations at Γ and the Born charges, with the response to a field in r²SCAN", "program": "dft", "known_error": "In our tests of r²SCAN on 200 measured infrared and Raman lines of 41 crystals, half of the frequencies were within 1.6% and nine in ten within 7%, soft ones worst, but no intensity was compared with a measurement."}, "notes": ["By symmetry, the optical modes are 5A2, seen in Raman spectra alone; and 9A1 + 4B1 + 9B2, seen in both Raman and infrared spectra.", "Only a few kinds of bond are examined in naming a mode's motion, so it may also stretch others.", "The lines are at their harmonic, transverse frequencies. Stability away from Γ wasn't calculated. Intensities are areas, averaged over directions and for a mole of the formula as it's written. A relative one has the largest as 100, and is null where symmetry forbids the line. Brackets give the direction of the field that is absorbed. Only the main shares of the kinetic energy are given.", "The remaining notes are on the crystal's structure and ground state.", "The gap in r²SCAN+rVV10 is typically 20 to 30% too narrow, by our tests."], "caution": "Some of these results are doubtful; see the notes after them.", "structure": {"cell": {"a": 4.42, "b": 17.107, "c": 7.478}, "sites": [["Ba", "4a", 0, 0.203, 0], ["Sr", "4a", 0, 0.0341, 0.3181], ["Mg", "4a", 0, 0.4084, 0.1675], ["P", "4a", 0, 0.1631, 0.5862], ["P", "4a", 0, 0.445, 0.5211]], "relaxed_in": "r²SCAN+rVV10", "starting_structure": "a calculated one from the Open Quantum Materials Database"}, "values": {"infrared_active_lines": 22, "strongest_line_cm-1": 230, "its_intensity_km_per_mol": 451, "total_intensity_km_per_mol": 2572, "highest_polar_longitudinal_frequency_cm-1": 357, "lines": [{"frequency_cm-1": 66, "symmetry": "A2", "relative_intensity": null, "raman_active": true, "kinetic_energy": "Ba 98%"}, {"frequency_cm-1": 74, "symmetry": "B1 (∥ a)", "relative_intensity": 3, "raman_active": true, "kinetic_energy": "Ba 51%, Sr 39%"}, {"frequency_cm-1": 76, "symmetry": "A1 (∥ c)", "relative_intensity": 1, "raman_active": true, "kinetic_energy": "Ba 81%"}, {"frequency_cm-1": 85, "symmetry": "B2 (∥ b)", "relative_intensity": 0, "raman_active": true, "kinetic_energy": "Ba 84%"}, {"frequency_cm-1": 91, "symmetry": "A1 (∥ c)", "relative_intensity": 0, "raman_active": true, "kinetic_energy": "Sr 47%, Ba 44%"}, {"frequency_cm-1": 99, "symmetry": "A1 (∥ c)", "relative_intensity": 0, "raman_active": true, "kinetic_energy": "Sr 74%, Ba 16%"}, {"frequency_cm-1": 113, "symmetry": "A2", "relative_intensity": null, "raman_active": true, "kinetic_energy": "Sr 98%"}, {"frequency_cm-1": 123, "symmetry": "B2 (∥ b)", "relative_intensity": 12, "raman_active": true, "kinetic_energy": "Ba 48%, Sr 43%"}, {"frequency_cm-1": 137, "symmetry": "B2 (∥ b)", "relative_intensity": 3, "raman_active": true, "kinetic_energy": "Sr 52%, Mg 22%"}, {"frequency_cm-1": 150, "symmetry": "B2 (∥ b)", "relative_intensity": 57, "raman_active": true, "kinetic_energy": "P 58%, Sr 23%"}, {"frequency_cm-1": 162, "symmetry": "A1 (∥ c)", "relative_intensity": 44, "raman_active": true, "kinetic_energy": "P 54%, Sr 20%"}, {"frequency_cm-1": 163, "symmetry": "A2", "relative_intensity": null, "raman_active": true, "kinetic_energy": "P 63%, Mg 34%"}, {"frequency_cm-1": 172, "symmetry": "B1 (∥ a)", "relative_intensity": 41, "raman_active": true, "kinetic_energy": "P 50%, Mg 24%, Sr 22%"}, {"frequency_cm-1": 179, "symmetry": "A1 (∥ c)", "relative_intensity": 0, "raman_active": true, "kinetic_energy": "Mg 58%, P 30%"}, {"frequency_cm-1": 202, "symmetry": "A2", "relative_intensity": null, "raman_active": true, "kinetic_energy": "P 99%"}, {"frequency_cm-1": 202, "symmetry": "B2 (∥ b)", "relative_intensity": 17, "raman_active": true, "kinetic_energy": "P 38%, Sr 35%, Mg 26%"}, {"frequency_cm-1": 203, "symmetry": "A1 (∥ c)", "relative_intensity": 4, "raman_active": true, "kinetic_energy": "P 91%"}, {"frequency_cm-1": 209, "symmetry": "B1 (∥ a)", "relative_intensity": 65, "raman_active": true, "kinetic_energy": "P 88%"}, {"frequency_cm-1": 230, "symmetry": "A1 (∥ c)", "relative_intensity": 100, "raman_active": true, "kinetic_energy": "P 65%, Mg 31%", "motion": "stretches Mg–P"}, {"frequency_cm-1": 242, "symmetry": "B2 (∥ b)", "relative_intensity": 14, "raman_active": true, "kinetic_energy": "P 90%"}, {"frequency_cm-1": 244, "symmetry": "A1 (∥ c)", "relative_intensity": 24, "raman_active": true, "kinetic_energy": "P 78%, Mg 22%"}, {"frequency_cm-1": 251, "symmetry": "B2 (∥ b)", "relative_intensity": 5, "raman_active": true, "kinetic_energy": "P 53%, Mg 38%", "motion": "stretches Mg–P"}, {"frequency_cm-1": 261, "symmetry": "B2 (∥ b)", "relative_intensity": 0, "raman_active": true, "kinetic_energy": "P 97%"}, {"frequency_cm-1": 281, "symmetry": "B2 (∥ b)", "relative_intensity": 75, "raman_active": true, "kinetic_energy": "Mg 79%, P 20%", "motion": "stretches Mg–P"}, {"frequency_cm-1": 301, "symmetry": "A1 (∥ c)", "relative_intensity": 5, "raman_active": true, "kinetic_energy": "Mg 55%, P 40%", "motion": "stretches Mg–P"}, {"frequency_cm-1": 312, "symmetry": "B1 (∥ a)", "relative_intensity": 98, "raman_active": true, "kinetic_energy": "Mg 64%, P 35%", "motion": "stretches Mg–P"}, {"frequency_cm-1": 312, "symmetry": "A2", "relative_intensity": null, "raman_active": true, "kinetic_energy": "Mg 64%, P 35%", "motion": "stretches Mg–P"}]}, "ground_state": {"method": "r²SCAN+rVV10", "program": "dft", "energy_above_hull_meV_per_atom": 0, "magnetic_order": "none"}, "notes_on_the_results": {"notes": ["The second strongest line, at 312 cm⁻¹, is 98% as strong as the strongest, so a small error could make them change places.", "The Born charges, as means over directions and each element's atoms, are 2.54 for Ba, 2.10 for Sr, 1.72 for Mg and −3.18 for P. A line's dipole needn't follow from the mean Born charges, since their principal values run from 1.95 to 3.30 for Ba and from 1.62 to 2.39 for Sr."]}, "run_times": {"this_property": ["r²SCAN+rVV10 finite-difference Γ-point phonons with their ground state (10 atoms, 120 k-points): 1.9 min on 16 vCPUs (AMD EPYC).", "r²SCAN DFPT permittivity and Born charges with their ground state (10 atoms, 120 k-points, further k-points of its own for the field's response): 39 s on 16 vCPUs (AMD EPYC).", "Together these used 42 vCPU-minutes."]}}